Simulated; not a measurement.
{"material": "amorphous Ge₃₄Si₃₁Se₃₅", "nominal_atomic_percent": {"Ge": 34.0, "Se": 35.0, "Si": 31.0}, "how_its_cells_were_made": "A learned potential (a NEP) cooled 6 melts of about 100 atoms (starting temperature 1200 K) at 0.7 K/ps, under 0.3 GPa, and another, PET-MAD, annealed them. VASP, in r²SCAN+rVV10 without spin, then relaxed each glass's atoms and volume at 0 K. The melts were cooled under a load, which was chosen to bring six trial glasses near their measured densities. So fast a quench leaves more disorder than a real glass has, and the composition may really crystallise or unmix.", "cell": "Number 2 of 6. One cell's values scatter about the glass's.", "atoms_in_the_cell": {"Ge": 34, "Se": 35, "Si": 31}, "structure": {"method": "A learned potential's quench, last relaxed in r²SCAN+rVV10 by our DFT code.", "cubic_cell_side_angstrom": 13.594, "positions_angstrom": {"Ge": [[12.25, 5.78, 6.91], [0.45, 1.85, 8.95], [7.08, 11.43, 13.53], [0.28, 1.19, 11.44], [2.54, 11.42, 12.87], [7.33, 0.7, 3.83], [6.76, 3.96, 5.79], [1.45, 10.09, 8.69], [3.24, 4.46, 7.54], [10.77, 11.79, 11.89], [13.19, 13.46, 7.74], [3.38, 9.33, 11.94], [6.97, 2.06, 7.4], [11.67, 8.24, 9.94], [10.54, 5.36, 5.06], [4.79, 12.5, 12.9], [3.42, 1.13, 3.86], [2.76, 2.04, 8.02], [8.24, 4.78, 9.86], [0.06, 13.15, 4.01], [7.44, 3.14, 3.62], [2.11, 11.3, 1.75], [5.63, 3.46, 1.91], [7.13, 13.51, 6.16], [13.26, 11.6, 9.3], [9.77, 3.76, 3.3], [11.1, 10.57, 9.68], [5.16, 8.15, 13.45], [0.83, 12.34, 11.33], [12.72, 3.46, 7.56], [4.39, 4.61, 5.38], [1.71, 0.19, 2.32], [8.41, 2.11, 9.59], [0.43, 7.97, 9.39]], "Se": [[11.73, 1.47, 12.51], [10.97, 7.24, 3.62], [5.35, 1.32, 0.78], [11.33, 7.59, 12.22], [7.45, 10.32, 8.5], [10.57, 9.06, 6.53], [5.32, 4.85, 0.0], [6.0, 9.96, 1.65], [2.03, 2.3, 12.66], [9.39, 13.3, 9.67], [8.7, 3.49, 13.29], [8.54, 6.68, 8.16], [1.87, 5.8, 12.38], [8.89, 13.01, 0.53], [12.27, 11.27, 3.45], [8.59, 6.71, 1.12], [10.44, 2.58, 7.43], [10.72, 4.7, 10.28], [7.37, 6.59, 11.27], [12.09, 4.81, 0.67], [1.73, 4.26, 2.3], [0.07, 2.88, 5.36], [2.72, 13.36, 9.85], [0.17, 7.93, 1.47], [3.66, 7.63, 1.8], [12.73, 10.86, 13.26], [0.47, 8.93, 5.42], [8.84, 10.26, 3.26], [4.99, 4.59, 9.21], [3.8, 6.91, 5.05], [4.36, 7.88, 8.68], [7.38, 7.55, 4.91], [6.08, 1.6, 10.84], [8.61, 10.25, 11.91], [4.12, 10.57, 5.63]], "Si": [[9.44, 12.55, 6.27], [2.92, 6.82, 7.16], [10.17, 11.93, 4.06], [1.46, 7.93, 11.56], [9.63, 10.76, 7.78], [0.63, 7.31, 7.09], [10.81, 6.37, 8.77], [9.86, 4.82, 1.2], [4.46, 12.04, 9.08], [1.87, 10.52, 6.38], [1.05, 2.21, 1.13], [3.72, 3.46, 3.36], [12.3, 2.52, 0.87], [7.86, 11.75, 10.26], [1.91, 6.54, 0.92], [3.63, 9.88, 9.62], [1.16, 12.74, 6.08], [4.83, 12.53, 6.73], [3.09, 0.48, 6.17], [11.14, 0.55, 6.58], [10.93, 1.79, 2.72], [5.31, 0.15, 2.75], [7.47, 5.42, 13.18], [9.41, 8.55, 4.62], [12.19, 1.27, 4.62], [4.51, 11.78, 1.75], [8.32, 5.78, 6.01], [9.32, 0.03, 2.69], [13.21, 8.63, 12.91], [5.85, 12.88, 10.76], [5.06, 2.35, 8.84]]}}, "density": {"method": "The volume that VASP's r²SCAN+rVV10 gave after the learned potential's quench.", "known_error": "It was about 4% under the measured density in 32 chalcogenide glasses and films.", "g_per_cm3": 4.03}, "thermal_conductivity": {"method": "Calculated by the harmonic theory of Allen and Feldman, in r²SCAN+rVV10 without spin, by our plane-wave PAW DFT code. That relaxed the cell's atoms again at its volume, to 0.003 eV/Å, and found its force constants by perturbation theory, at 300 eV and Γ. They were interpolated to 4×4×4 wavevectors, with the long-ranged forces of the Born charges. A mode's diffusivity sums its couplings to the others by the heat flux, and we gave that sum's delta function a Gaussian's standard deviation of 0.58 meV, which is four spacings of the lower half of the modes. The modes have Bose–Einstein statistics, and the structure is frozen at every temperature. Anharmonicity, the long free paths of sound waves, any electrons' heat and a film's interfaces are left out.", "known_error": "It usually reads low, and it failed its check on changes. For about 35 chalcogenide glasses and films at room temperature, it gave a median of about 0.75 of the measured value, and 0.6 to 1.15 for eight in ten. Most bulk selenides read about 0.7, as did Ge₂Sb₂Te₅, the best-measured film, while one laboratory's films and two Te-rich glasses mostly read high. It followed the changes among bulk Ge–Ga–Se glasses, but among like tellurides it did worse than assuming none. Other temperatures are unchecked, and many such glasses soften or crystallise below 600 K.", "at_300_k_w_per_m_k": 0.221, "along_x_y_and_z_at_300_k_w_per_m_k": [0.234, 0.216, 0.214], "by_temperature_w_per_m_k": {"100 K": 0.184, "150 K": 0.204, "200 K": 0.213, "250 K": 0.218, "300 K": 0.221, "400 K": 0.224, "500 K": 0.226, "600 K": 0.226}}, "dielectric_response": {"method": "Perturbation theory in r²SCAN+rVV10 by our DFT code, on one shifted k-point, with the ions' part from the harmonic modes at Γ. One soft mode can dominate that part in a cell.", "known_error": "These weren't checked against measurements, and defect levels in a quenched cell's gap can inflate them. In 99 chalcogenide cells the electronic constant was a median 6% above that of a method in VASP, and the static one 9%. In this cell, the program warned that the k-points may be too few for this response.", "electronic_dielectric_constant": 11.2, "static_dielectric_constant": 17.1, "mean_born_charges_e": {"Ge": 0.67, "Se": -1.75, "Si": 1.24}}, "run_times": ["r²SCAN+rVV10 relaxation, perturbation theory with a field and Allen–Feldman sums in our DFT code (100 atoms): 744 s on 16 vCPUs (AMD EPYC)."]}